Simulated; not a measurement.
{"formula": "Sc4Zr2N3S3", "space_group": "C2/c", "property": "orbital make-up of the electronic states", "method": {"name": "r²SCAN, with Löwdin's projections of the states", "program": "our DFT code", "known_error": "In our tests on 61 crystals, our DFT code and VASP agreed within 0.05 eV on a centre and 1 point on a share nine times in ten, but another choice of orbitals often changes a share by 10 to 60% of itself, and typically moves a centre by 0.1 eV, or by 0.3 for an early metal's d and 0.7 for a metal's p."}, "notes": ["Our DFT code projects the states on free atoms' orbitals, made orthogonal by Löwdin's method, and our own script averages over energy, so counts and shares are approximate.", "A shell's centre is the mean energy of the middle 80% of its filled states, over all its element's atoms, and its marks are the means around their 10% and 90% points. Its count includes its share of the bonds, so a formally empty shell has one too.", "What a shell has below the lowest energy that is counted, as in the 2s bands of N, O and F, is left out, so its count can be short.", "Energies are from the Fermi level, and states are counted down to −12 eV. A shell may have gaps between its marks, so its centre is a mean and needn't be a level. Weight in a distant band can pull a mark far out, and the centre too.", "Densities of states are of both spins, and are converged to about 5%, except beside narrow peaks and in dips. Those at the Fermi level are averaged over about 0.1 eV, so beside a steep edge they take in its tail.", "The rest of the states lies in shells that aren't named, such as most elements' outer s, or in no orbital, as between the atoms. Most metals' empty p shells aren't projected on, so their neighbours' counts and shares take in part of that weight.", "The d shell of Sc is wide enough to take in part of the neighbours' states, so its weight in the filled states and at the Fermi level can be too high."], "values": {"filled_shells": {"Sc 3d": {"electrons_per_atom": 1.7, "centre_eV": -3.23, "lower_mark_eV": -5.9, "upper_mark_eV": -0.3}, "Zr 4d": {"electrons_per_atom": 2.6, "centre_eV": -3.25, "lower_mark_eV": -6.1, "upper_mark_eV": -0.3}, "N 2p": {"electrons_per_atom": 4.2, "centre_eV": -4.52, "lower_mark_eV": -5.8, "upper_mark_eV": -3.8}, "S 3p": {"electrons_per_atom": 4.7, "centre_eV": -4.83, "lower_mark_eV": -6.5, "upper_mark_eV": -3.1}}, "states_at_the_fermi_level_per_eV_per_atom": 0.26, "mean_states_per_eV_per_atom_in_ranges_from_the_fermi_level": {"−1.5 to 0 eV": 0.27, "−0.3 to 0 eV": 0.34, "0 to 0.3 eV": 0.19, "0 to 1.5 eV": 0.32}, "shares_at_the_fermi_level_percent": {"Sc 3d": 46, "Zr 4d": 41, "N 2p": 4, "S 3p": 4, "the rest": 5}, "states_at_the_fermi_level_per_eV_per_atom_of_its_element": {"Sc 3d": 0.36, "Zr 4d": 0.64, "N 2p": 0.043, "S 3p": 0.038}}, "structure": {"cell": {"a": 10.094, "b": 5.839, "c": 12.3, "beta": 105.86}, "sites": [["Sc", "8f", 0.1166, 0.0806, 0.1003], ["Sc", "8f", 0.2153, 0.0848, 0.3997], ["Zr", "8f", 0.0509, 0.4164, 0.902], ["N", "4c", 0.25, 0.25, 0], ["N", "8f", 0.0849, 0.2449, 0.4999], ["S", "4e", 0, 0.9179, 0.25], ["S", "8f", 0.1675, 0.4155, 0.2497]], "relaxed_in": "r²SCAN", "starting_structure": "a calculated one from the Open Quantum Materials Database"}, "ground_state": {"method": "r²SCAN", "program": "our DFT code", "energy_above_hull_meV_per_atom": 47, "magnetic_order": "none"}, "notes_on_the_results": {"notes": ["Within 1.5 eV of the Fermi level the density of states, per eV and atom and averaged over about 0.1 eV, is highest (0.51) at +1.10 eV. Within 1.5 eV of the Fermi level it is lowest (0.072) at the lower end of that range."]}, "run_times": {"this_property": ["Our DFT code, r²SCAN single point with density of states (24 atoms, 147 k-points, 1,014-point k-mesh for the density of states): 1.7 min on 16 vCPUs (AMD EPYC)."]}}